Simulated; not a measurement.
{"formula": "TlS2IO8", "space_group": "C2/m", "property": "elastic stiffness", "method": {"name": "r²SCAN, from the stresses under strains of about 1% with the atoms relaxed, at 0 K", "program": "dft", "known_error": "In our tests of r²SCAN on semiconductors and insulators without moments, the bulk modulus was typically 6% from the measured one (167 crystals), and the shear modulus 4%, mostly too high (57)."}, "notes": ["The constants are the independent ones, in Voigt's notation, with x along a and y in the plane of a and b.", "The values leave out spin–orbit coupling.", "The remaining notes are on the crystal's structure and ground state.", "The gap in r²SCAN is typically 20 to 30% too narrow, by our tests."], "caution": "Some of these results are doubtful; see the notes after them.", "values": {"bulk_modulus_GPa": null, "shear_modulus_GPa": null, "young_modulus_GPa": null, "poisson_ratio": null, "elastically_stable": null, "elastic_constants_GPa": {"C11": 10.3, "C12": 10.9, "C13": 11.5, "C22": 99.1, "C23": 17.0, "C33": 18.9, "C44": 5.8, "C55": 6.9, "C66": 4.0, "C15": 2.1, "C25": -4.0, "C35": -1.8, "C46": -5.2}, "density_g_per_cm3": 4.09}, "structure": {"cell": {"a": 10.813, "b": 5.219, "c": 8.814, "beta": 121.21}, "sites": [["Tl", "2a", 0, 0, 0], ["S", "4i", 0.4065, 0, 0.234], ["I", "2c", 0, 0, 0.5], ["O", "4i", 0.2953, 0, 0.2776], ["O", "4i", 0.3635, 0, 0.0494], ["O", "8j", 0.009, 0.2696, 0.3222]], "relaxed_in": "r²SCAN", "starting_structure": "a calculated one from the Alexandria database"}, "ground_state": {"method": "r²SCAN", "program": "dft", "energy_above_hull_meV_per_atom": 15, "magnetic_order": "none"}, "notes_on_the_results": {"notes": ["No moduli are given, since a strain in the proportions ε₄ = 0.8, ε₆ = 1 costs too little to tell whether the crystal is mechanically stable."]}, "run_times": {"this_property": ["r²SCAN relaxation in a fixed cell for the elastic constants, 9 runs (12 atoms, 100 k-points): from 11 s (1 step) to 49 s (8 steps) on 16 vCPUs (Intel Xeon), summing to 4.0 min."]}}